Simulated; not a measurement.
{"formula": "Mn(SO4)2", "space_group": "C2/m", "property": "orbital make-up of the electronic states", "method": {"name": "r²SCAN+U+rVV10 (U = 1.7 eV on Mn), with Löwdin's projections of the states", "program": "our DFT code", "known_error": "In our tests on eleven compounds of Cr to Ni, VASP's U, which acts on other orbitals than our DFT code's, gave the d states 1 to 9 points more of the valence edge, in one made the lowest empty state another band's, and moved the d states' centre up by up to 0.4 eV and the anion's p down by up to 0.6 in the five where those were compared, while another choice of orbitals often changes a share by 10 to 60% of itself."}, "notes": ["Our DFT code projects the states on free atoms' orbitals, made orthogonal by Löwdin's method, and our own script averages over energy, so counts and shares are approximate.", "A shell's centre is the mean energy of the middle 80% of its filled states, over all its element's atoms, and its marks are the means around their 10% and 90% points. Its count includes its share of the bonds, so a formally empty shell has one too.", "What a shell has below the lowest energy that is counted, as in the 2s bands of N, O and F, is left out, so its count can be short.", "Energies are from the valence-band top, and states are counted down to −12 eV. A shell may have gaps between its marks, so its centre is a mean and needn't be a level. Weight in a distant band can pull a mark far out, and the centre too.", "The U lowers the filled states of the shell that it acts on and raises the empty ones, so these figures depend on its size.", "The shares of the highest filled and the lowest empty state are means over any states that are degenerate with them. Those within 0.3 eV can differ, since a flatter band nearby can outweigh that state.", "The rest of the states lies in shells that aren't named, such as most elements' outer s, or in no orbital, as between the atoms. Most metals' empty p shells aren't projected on, so their neighbours' counts and shares take in part of that weight.", "The remaining notes are on the crystal's structure and ground state.", "In our tests on oxides, the gap in r²SCAN with a U missed measured ones by 0.5 eV on average, and was about as often too wide as too narrow.", "r²SCAN+U+rVV10 can choose the wrong magnetic order, or give one to a crystal that really has none."], "caution": "The crystal's structure or ground state is in some doubt; see the notes after the results.", "structure": {"cell": {"a": 9.196, "b": 6.656, "c": 4.486, "beta": 98.91}, "sites": [["Mn", "2a", 0, 0, 0], ["S", "4i", 0.1954, 0, 0.6547], ["O", "4i", 0.1641, 0, 0.3171], ["O", "4i", 0.3498, 0, 0.7463], ["O", "8j", 0.1126, 0.1724, 0.777]], "relaxed_in": "r²SCAN+U+rVV10 (U = 1.7 eV on Mn)", "starting_structure": "a calculated one from the Alexandria database"}, "values": {"filled_shells": {"Mn 3d": {"electrons_per_atom": 4.8, "centre_eV": -3.93, "lower_mark_eV": -6.8, "upper_mark_eV": -1.5}, "S 3p": {"electrons_per_atom": 1.2, "centre_eV": -5.97, "lower_mark_eV": -7.2, "upper_mark_eV": -2.6}, "O 2p": {"electrons_per_atom": 4.8, "centre_eV": -2.86, "lower_mark_eV": -7.0, "upper_mark_eV": -0.3}}, "shares_within_0.3_eV_of_the_valence_band_top_percent": {"O 2p": 96, "Mn 3d": 2, "the rest": 1}, "shares_within_0.3_eV_of_the_conduction_band_bottom_percent": {"Mn 3d": 51, "O 2p": 41, "S 3p": 1, "the rest": 7}, "shares_of_the_highest_filled_state_percent": {"O 2p": 98, "the rest": 1}, "shares_of_the_lowest_empty_state_percent": {"Mn 3d": 52, "O 2p": 39, "S 3p": 2, "the rest": 7}}, "ground_state": {"method": "r²SCAN+U+rVV10", "program": "our DFT code", "energy_above_hull_meV_per_atom": 63, "magnetic_order": "antiferromagnetic"}, "notes_on_the_results": {"notes": ["The remaining notes are on the crystal's structure and ground state.", "The crystal's relaxation moved far from the starting structure."]}, "run_times": {"this_property": ["Our DFT code, r²SCAN+U+rVV10 single point with density of states (22 atoms, 75 k-points, 847-point k-mesh for the density of states, spin-polarised): 1.7 min on 16 vCPUs (AMD EPYC)."]}}